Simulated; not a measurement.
{"formula": "SiC", "space_group": "P6_3mc", "property": "doping limits", "method": {"name": "r²SCAN supercells of the charged native defects, at one k-point, corrected for their size, and set against HSE06's band edges, with the energies of some that come near setting a limit from a larger supercell of 304 atoms", "program": "VASP 6.6.1, with our DFT code for the band edges and the permittivity, and pydefect 0.10.1 for the correction", "known_error": "Where two crystals' limits differed by 0.75 eV or more, the one with the lower value had reached the higher measured carrier density in 26 of 26 p-type pairs, mostly against three oxides, and 36 of 47 n-type ones, and in wide gaps the limits can be too hopeful by 0.7 eV or more."}, "notes": ["A limit is the Fermi level at which the first of these native defects costs nothing, and says nothing of whether a dopant dissolves or is shallow.", "The remaining notes are on the crystal's structure and ground state.", "The gap in r²SCAN is typically 20 to 30% too narrow, by our tests."], "caution": "The crystal's structure or ground state is in some doubt; see the notes after the results.", "structure": {"cell": {"a": 3.079, "c": 20.137}, "sites": [["Si", "2a", 0, 0, 0], ["Si", "2b", "1/3", "2/3", 0.1249], ["Si", "2b", "1/3", "2/3", 0.3751], ["Si", "2b", "1/3", "2/3", 0.75], ["C", "2a", 0, 0, 0.0938], ["C", "2b", "1/3", "2/3", 0.2186], ["C", "2b", "1/3", "2/3", 0.4688], ["C", "2b", "1/3", "2/3", 0.844]], "relaxed_in": "r²SCAN", "starting_structure": "a measured one from the Crystallography Open Database"}, "values": {"host_band_gap_eV": 2.66, "p_type_limit_above_valence_band_eV": -0.64, "n_type_limit_below_conduction_band_eV": -1.82, "growth_for_these_limits": "the best for each doping", "are_only_lower_bounds": true}, "ground_state": {"method": "r²SCAN", "program": "our DFT code", "energy_above_hull_meV_per_atom": 0, "magnetic_order": "none"}, "notes_on_the_results": {"notes": ["The limits are from vacancies of Si and C; interstitial Si and C. Of the sites of Si and C, only three each were calculated. Net charges are in brackets, with any spin. With its electrons paired, each is taken at its usual charges, or, if it has none, at growing charges of both signs, up to one that is too great for it, and beyond 4 only as far as its ions' full charges lead. Unpaired electrons are tried where one of those states has a level for them. A listed state needn't be the defect's stable one anywhere in the gap, and at a high charge may include carriers that the host traps beside it. The supercell has 144 atoms, and its images lie 9.2 Å apart. There, at one mean-value k-point, away from Γ, VASP relaxed 113 defect structures with PBEsol, and then, with r²SCAN, each defect's best at each charge that it held. A relaxation stops, often at its first step in the second functional, once it is predicted to gain under 4 meV more in the first or 8 meV in the second, and that gain is counted. One that runs out of steps may have up to 50 meV left. The size correction (after Kumagai and Oba) uses a static permittivity of 9.8 to 10.1 by axis.", "Aligned by the mean electrostatic potential, HSE06's valence-band top lies 0.49 eV below r²SCAN's, and its conduction-band bottom 0.02 eV above r²SCAN's, whose gap is 2.14 eV with the supercell's settings. The chemical potentials are bounded by the crystal's competing phases, calculated in our DFT code with r²SCAN at 0 K. Any lower form of its own formula is ignored.", "With r²SCAN, VASP also relaxed the defects that come within 0.2 eV of setting a limit in a larger supercell, of 304 atoms whose images lie 13.4 Å apart, and corrected them likewise. That changed their energies by +0.23 eV for the C vacancy (2+), −0.08 eV for interstitial Si (4+) and +0.11 eV for the Si vacancy (4−). The results include those changes, while the structures and the other defects' energies are the first cell's. The first cell alone gave a p-type limit of −0.52 eV and an n-type limit of −1.79 eV. In our tests, doubling the cell once more moved such defects' pinning levels by 0.03 eV on average, either way, and by 0.16 at most.", "p-type limit: −0.64 eV, counted from the valence-band top into the gap, and so inside the band. Only with the Fermi level there would the C vacancy (2+) cost nothing. This is in the growth that favours p-type doping most, with chemical potentials, counted from the elements at 0 K, of −0.60 eV for Si and 0.00 eV for C, in equilibrium with elemental C.", "In that growth, with the Fermi level at the valence-band top, the formation energies, in the order in which the donors would pin it, are 1.27 eV for the C vacancy (2+), 2.87 eV for interstitial Si (4+), 4.82 eV for interstitial C (4+), 4.45 eV for interstitial Si (3+, spin 1/2), 5.08 eV for interstitial C (3+, spin 1/2), 3.82 eV for interstitial C (2+), 2.81 eV for the C vacancy (+, spin 1/2) and 4.84 eV for interstitial C (+, spin 1/2). Where a defect costs more at a greater charge, by these energies it never takes that charge with the Fermi level in the gap. Around the C vacancy (2+), its 4 nearest Si (at first 1.89 Å away) move about 0.15 Å outwards.", "n-type limit: −1.82 eV, counted from the conduction-band bottom into the gap, and so inside the band. Only with the Fermi level there would the Si vacancy (4−) cost nothing. This is in the growth that favours n-type doping most, with chemical potentials, counted from the elements at 0 K, of 0.00 eV for Si and −0.60 eV for C, in equilibrium with elemental Si.", "In that growth, with the Fermi level at the conduction-band bottom, the formation energies, in the order in which the acceptors would pin it, are 7.29 eV for the Si vacancy (4−), 6.32 eV for the Si vacancy (3−, spin 1/2), 4.53 eV for the C vacancy (2−), 5.93 eV for the Si vacancy (2−, spin 1), 7.46 eV for interstitial C (2−), 4.30 eV for the C vacancy (−, spin 1/2), 6.17 eV for the Si vacancy (−, spin 3/2) and 7.04 eV for interstitial C (−, spin 1/2). Where a defect costs more at a greater charge, by these energies it never takes that charge with the Fermi level in the gap. Around the Si vacancy (4−), its 4 nearest C (at first 1.89 Å away) move about 0.15 Å outwards.", "HSE06 often falls short in a gap this wide. DD-RSH-CAM, a hybrid whose exact exchange follows the crystal's screening in r²SCAN, puts the band edges 2.9 eV apart, by our DFT code and without spin–orbit coupling. With its edges in place of HSE06's, the same defects would give a p-type limit of −0.57 eV and an n-type limit of −1.65 eV. In our tests on four oxides and nitrides, published n-type limits lay within about 0.2 eV of DD-RSH-CAM's, and three p-type ones between the two hybrids'.", "The C vacancy (4+) and the C vacancy (3+) are left out, since each doesn't hold that charge here, and takes electrons from the valence band or from distant atoms. The C vacancy (4−), the C vacancy (3−), interstitial C (4−) and interstitial C (3−) are left out, since each doesn't hold that charge here, and gives electrons to the conduction band or to distant atoms. The Si vacancy (5−) is left out, since it gave no energy, so a limit may in truth lie deeper in the gap. Whether a defect holds a charge was tested only in PBEsol or r²SCAN, so a state that is left out might be held with the Fermi level between r²SCAN's band edge and HSE06's. The p-type limit lies beyond r²SCAN's own band edge, so such a state could pin the Fermi level sooner. Far inside a band, a charge state that wasn't calculated can form first. So may one that the defect doesn't hold at the band's edge. Such a limit can therefore be too hopeful, by up to about 1 eV.", "The remaining notes are on the crystal's structure and ground state.", "One structure of this formula that might lie lower, SiC (a second form in space group R3m, with 98 atoms in its primitive cell), went uncalculated, so the energy above the hull may be too low."]}, "run_times": {"this_property": ["Our DFT code, r²SCAN single point (16 atoms, 128 k-points): 8 s on 4 vCPUs (AMD EPYC).", "Our DFT code, HSE06 single point (16 atoms, 128 k-points): 29 s on 16 vCPUs (AMD EPYC).", "Our DFT code, r²SCAN single point with band energies (16 atoms, 200 k-points, bands at 4 k-points): 8 s on 4 vCPUs (AMD EPYC).", "Our DFT code, r²SCAN DFPT Γ-point phonons, permittivity and Born charges with their ground state (16 atoms, 128 k-points, further k-points of its own for the field's response): 30 s on 16 vCPUs (AMD EPYC).", "pydefect, finite-size charge corrections, 133 runs: 2 to 5 s each on 4 vCPUs, summing to 6.0 min.", "Our DFT code, r²SCAN DFPT permittivity and Born charges with their ground state (16 atoms, 128 k-points, further k-points of its own for the field's response): 10 s on 16 vCPUs (AMD EPYC).", "Our DFT code, RPA@r²SCAN dielectric matrix at one q-point with its ground state (16 atoms, 9 k-points, 690 empty bands, 150 eV screening cutoff): 20 s on 16 vCPUs (AMD EPYC).", "Our DFT code, DD-RSH-CAM single point (16 atoms, 128 k-points): 38 s on 16 vCPUs (AMD EPYC).", "Its runs, timed or not, include those on the perfect crystal, and any on an element, but not those behind its hull of competing phases."]}}